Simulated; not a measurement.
{"formula": "Pd2HfAl", "space_group": "Fm-3m", "property": "optical response and colour of a metal", "method": {"name": "r²SCAN", "program": "dft", "known_error": "In our tests on 21 metals, its reflectance near 633 nm missed the measured one by 4 percentage points in the median, but by 19 to 28 in copper, TiN and AuAl₂, and in an earlier test by 38 in VN."}, "notes": ["The spectrum is that of independent particles, without local fields or spin–orbit coupling. The free electrons' damping isn't calculated, but taken as 0.1 eV. The transitions between bands are smeared by 0.1 eV, and their lifetimes, which would smooth peaks and dips, are left out.", "A reflectance is a flat surface's at normal incidence, and the colour is that of its mirror reflection in daylight. They and ε are means over polarisations. The film is free-standing and has that mean ε, and the sunlight is AM1.5G. The sphere is far smaller than the wavelength, and a value for a range is a mean over photon energy. The dip is the lowest clear local minimum from 390 to 750 nm, and its place is only rough.", "The lowest plasmon is taken as the first energy at which ε₁ rises through zero with an ε₂ under 2, or under 5 if that zero is sharp. The strongest peak of energy loss can lie far higher. Over 8 eV ε₁ often grazes zero, so the plasmon can be many eV wide, and another zero could have counted. Its energy hasn't been tested against measurement."], "structure": {"cell": {"a": 6.386}, "sites": [["Pd", "8c", 0.25, 0.25, 0.25], ["Hf", "4a", 0, 0, 0], ["Al", "4b", 0.5, 0.5, 0.5]], "relaxed_in": "r²SCAN", "starting_structure": "a calculated one from the Materials Project"}, "values": {"unscreened_plasma_energy_of_free_electrons_eV": 4.88, "lowest_plasmon_eV": 13.77, "interband_onset_eV": null, "reflectance_percent": {"450 nm": 37, "550 nm": 32, "633 nm": 51, "650 nm": 56}, "permittivity_at_633_nm": {"ε1": -3.8, "ε2": 7.2}, "dip_in_reflectance": {"wavelength_nm": 560, "reflectance_percent": 32}, "interband_ε2": {"0.5 eV": 36, "0.75 eV": 28, "1 eV": 45, "1.25 eV": 26, "1.5 eV": 15, "2 eV": 6.5, "3 eV": 8.5, "5 eV": 10}, "plasmonic_quality_−ε1/ε2_at_633_nm": 0.53, "colour_CIELAB": {"L*": 66, "a*": 12, "b*": -2, "C*": 12}, "sunlight_absorbed_by_an_opaque_piece_percent": 44, "daylight_through_a_10_nm_film_percent": 49, "absorption_of_a_small_sphere_in_water_um2_per_um3": {"400 to 700 nm": 22, "700 to 1350 nm": 6.2}, "mean_interband_ε2_from_800_to_2500_nm": 30}, "ground_state": {"method": "r²SCAN", "program": "dft", "energy_above_hull_meV_per_atom": 0, "magnetic_order": "none"}, "notes_on_the_results": {"notes": ["The mean ε₁ first rises through zero at 2.12 eV, but with an ε₂ of 6.5 that is too damped to count as a plasmon. The lowest zero that is sharp, or has little loss, is the plasmon at 13.77 eV.", "Up to 8 eV, the mean ε₂ of the transitions between bands has local peaks of 45 at 1.0 eV, 10 at 2.6 eV, 14 at 4.2 eV and 11 at 5.8 eV. It is already over 1 at 0.3 eV, the lowest energy that is looked at, so no onset is given. A clear window, in which it stays under 1 just above the plasmon, is looked for only where the plasmon lies under 5 eV.", "Between 0.5 and 5 eV, a small sphere of it in water absorbs with its most prominent peak at 2.02 eV, where its cross-section for each volume is 31 μm² per μm³ and ε is −2.3 + 6.7i. By 5 eV that cross-section has risen further, to 39. The sphere's plasmon needs ε₁ near −3.5 and a small ε₂."]}, "run_times": {"this_property": ["r²SCAN single point with independent-particle optics (4 atoms, 1,024 k-points, 36 empty bands): 94 s on 4 vCPUs (Intel Xeon)."]}}